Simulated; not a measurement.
{"formula": "BaCaBiH", "space_group": "P4/nmm", "property": "refractive index and optical absorption", "method": {"name": "r²SCAN+rVV10 by independent particles, moved to HSE06's gap, without excitons, local fields, phonons or spin–orbit coupling", "program": "dft", "known_error": "In our tests on 54 crystals with direct gaps over 1.2 eV, it missed the refractive index measured below the gap by 3% on average, while Abbe numbers were about a quarter too high, and absorption near the edge was often only half the measured."}, "notes": ["If p, d or f levels of Bi form a band edge, spin–orbit coupling mixes them, which can brighten a weak or forbidden transition, though not one that parity forbids, and can shrink the spread between polarisations.", "The onsets share the error of HSE06's gap. In our tests on 56 compounds of Tl, Pb or Bi, HSE06 without spin–orbit coupling missed the measured gap by 0.5 eV on average, and was usually too wide.", "The remaining notes are on the crystal's structure and ground state.", "Without spin–orbit coupling, the gap in r²SCAN+rVV10 of a compound of Pb, Bi or Po can be far wider than the real one, as it is in PbTe and Bi₂Te₃.", "With spin–orbit coupling a gap in r²SCAN+rVV10 is usually too narrow, so it needn't be nearer the real one than the gap without."], "caution": "Some of these results are doubtful; see the notes after them.", "values": {"refractive_index_at_long_wavelengths": 2.79, "electronic_permittivity": 7.8, "refractive_index_at_589_nm": 3.47, "refractive_index_at_589_nm_by_polarisation": {"across c": 3.23, "along c": 3.92}, "birefringence_at_long_wavelengths": 0.132, "birefringence_at_589_nm": 0.681, "abbe_number": null, "onset_of_direct_absorption_at_1_per_μm_eV": 1.62, "onset_above_band_gap_eV": 0.11, "onset_of_direct_absorption_at_10_per_μm_eV": 2.2, "direct_absorption_at_589_nm_per_μm": 6.9, "efficiency_of_an_ideal_solar_cell_0.5_μm_thick_by_direct_absorption_percent": 27.2}, "structure": {"origin_choice": 2, "cell": {"a": 5.023, "c": 9.494}, "sites": [["Ba", "2c", 0.25, 0.25, 0.387], ["Ca", "2a", 0.75, 0.25, 0], ["Bi", "2c", 0.25, 0.25, 0.7946], ["H", "2b", 0.75, 0.25, 0.5]], "relaxed_in": "r²SCAN+rVV10", "starting_structure": "a calculated one from the Alexandria database"}, "ground_state": {"method": "r²SCAN+rVV10", "program": "dft", "energy_above_hull_meV_per_atom": 77, "magnetic_order": "none"}, "notes_on_the_results": {"notes": ["Every transition is moved up by 0.26 eV, which makes the least direct gap 1.55 eV, as in HSE06. The band gap in HSE06 is 1.51 eV, and without phonons nothing is absorbed between the two.", "The transition across r²SCAN+rVV10's least direct gap, at Γ, is weak: its Kane energy 2|p|²/m is 0.90 eV, as a mean over polarisations (1.4 across c and 0.00 along c). That is summed over the 2 transitions within about 0.03 eV of the lowest. The first transition at that point whose mean Kane energy is 1 eV or more lies 1.14 eV higher.", "Some polarisation reaches 1 per μm at 1.59 eV, and at 1.83 eV all of them do, a spread of 0.24 eV. By axis, it is first reached at 1.59 eV across c and 1.83 eV along c.", "Up to 9 eV, the mean ε₂, smoothed by 0.1 eV, has peaks of 15 at 3.4 eV and 5.7 at 5.7 eV.", "Light of 589 nm lies above the direct gap, so the index there is the real part of a complex one, which we haven't tested and which can change fast with the wavelength. The mean index rises by 0.0889 from 656 to 486 nm, for an Abbe number of 27.9, which doesn't count, since the crystal absorbs at or near those wavelengths.", "Sunlight (AM1.5G) offers 28.5 mA/cm² above the band gap of 1.51 eV, of which a film 500 nm thick on a mirror, with no reflection at its front, absorbs 24.4. With only the radiative loss of a perfect absorber with that gap, a film's efficiency would be 27.2%.", "Spin–orbit coupling, which is left out, narrows the least direct gap by 0.49 eV, and may move the onsets by as much. The absorption at 589 nm could then be much stronger. A solar cell's efficiency could be far from this one."]}, "run_times": {"this_property": ["HSE06 single point with band energies (8 atoms, 64 k-points, bands at 1 k-point): 12 s on 16 vCPUs (Intel Xeon).", "r²SCAN+rVV10 single point with independent-particle optics (8 atoms, 64 k-points, 99 bands, k·p interpolation between the k-points): 34 s on 4 vCPUs (Intel Xeon).", "r²SCAN+rVV10 single point with independent-particle optics (8 atoms, 64 k-points, 1 k-point for the optics, 34 empty bands): 20 s on 4 vCPUs (Intel Xeon).", "Together these used 6.8 vCPU-minutes."]}}